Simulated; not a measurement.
{"formula": "Cs2SO4", "space_group": "Pnma", "property": "the optical frequencies, with the atoms that move in each", "method": {"name": "lattice dynamics at Γ, starting from the crystal as relaxed in r²SCAN+D4", "program": "our DFT code", "run_in": "r²SCAN+D4", "as_run": ["Our DFT code calculated the vibrations at Γ from displacements in r²SCAN+D4, for the relaxed crystal."], "in_general": "The harmonic frequencies at the zone centre of the primitive cell are calculated in the ground state's own method and magnetic order, for a metal or an insulator. They leave out the longitudinal shift, anharmonicity and the rest of the zone, so they can't show that a crystal is stable. Against 15 or more crystals' measurements, r²SCAN's and HSE06's highest frequency was typically 2 or 3% off, more if soft. Our DFT code gives the force constants, or VASP the forces on displaced atoms, from which our own scripts take them. The scripts impose the crystal's symmetry and the acoustic sum rule, and find the modes."}, "notes": ["Our DFT code calculated the vibrations at Γ from displacements in r²SCAN+D4, for the relaxed crystal."], "values": {"lowest_optical_vibration_at_Γ_in_cm⁻¹": 40, "highest_vibration_at_Γ_without_the_longitudinal_shift_in_cm⁻¹": 1136}, "structure": {"cell": {"a": 8.228, "b": 6.236, "c": 10.911}, "sites": [["Cs", "4c", 0.013, 0.25, 0.1986], ["Cs", "4c", 0.3258, 0.25, 0.9084], ["S", "4c", 0.2584, 0.25, 0.5827], ["O", "4c", 0.2025, 0.25, 0.4529], ["O", "4c", 0.4383, 0.25, 0.5884], ["O", "8d", 0.1939, 0.0554, 0.6449]], "relaxed_in": "r²SCAN+D4", "starting_structure": "a measured one from the Crystallography Open Database"}, "notes_on_the_results": {"notes": ["Optical vibrations at Γ in cm⁻¹, each with the element that has the largest share of its kinetic energy: 40 (79% Cs), 45 (86% Cs), 49 (78% Cs), 51 (92% Cs), 52 (89% Cs), 52 (100% Cs), 56 (94% Cs), 57 (78% Cs), 59 (99% Cs), 59 (79% Cs), 59 (97% Cs), 60 (98% Cs), 62 (88% Cs), 64 (94% Cs), 65 (99% Cs), 69 (94% Cs), 71 (94% Cs), 72 (97% Cs), 72 (87% Cs), 82 (86% Cs), 85 (89% Cs), 88 (74% O), 89 (74% O), 101 (63% O), 102 (72% O), 102 (73% O), 105 (78% O), 106 (65% O), 109 (60% O), 111 (52% O), 112 (57% O), 113 (89% O), 114 (94% O), 114 (86% O), 115 (96% O), 120 (93% O), 121 (63% O), 121 (77% O), 123 (73% O), 123 (81% O), 126 (79% O), 128 (83% O), 129 (68% O), 131 (87% O), 139 (67% O), 436 (100% O), 438 (100% O), 439 (100% O), 441 (100% O), 442 (100% O), 442 (100% O), 443 (100% O), 444 (100% O), 598 (78% O), 599 (78% O), 601 (79% O), 601 (78% O), 601 (77% O), 602 (77% O), 603 (78% O), 603 (78% O), 605 (78% O), 606 (80% O), 607 (79% O), 613 (80% O), 966 (100% O), 966 (100% O), 966 (100% O), 966 (100% O), 1081 (54% O), 1087 (54% O), 1087 (55% O), 1087 (54% O), 1088 (54% O), 1089 (54% O), 1090 (54% O), 1102 (55% O), 1114 (55% O), 1118 (54% O), 1135 (54% O), 1136 (54% O). In a polar crystal these are the transverse frequencies.", "Each element's frequency in cm⁻¹, if one of its atoms moved in every primitive cell, all in step, with the other atoms held, as a root mean square over sites and directions: Cs 68, S 797 and O 593. The root mean square of all the frequencies at Γ, with the three acoustic ones as zero, is 541 cm⁻¹."]}, "run_times": {"this_calculation": ["Our DFT code, r²SCAN+D4 finite-difference Γ-point phonons with their ground state (28 atoms, 24 k-points): 4.7 min on 16 vCPUs (AMD EPYC)."]}}